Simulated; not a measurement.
{"formula": "Cu2CrS4", "space_group": "I-42m", "property": "dielectric response", "method": {"name": "r²SCAN perturbation theory for the field, and r²SCAN+rVV10 finite displacements for the vibrations, at 0 K", "program": "dft", "known_error": "In our tests against measurements, in r²SCAN, electronic permittivities over 5, in transition metals' compounds, were typically 16% too high (12 crystals), and static ones under 20 in those compounds were 13% off (10, mostly measured at room temperature)."}, "notes": ["In our tests on crystals that have gaps under 1.5 eV and no Pb or Bi, the electronic permittivity was up to 40% off.", "Our six compounds of Cu had electronic permittivities 15 to 38% too high.", "The indices and the reflectance, at normal incidence, hold well below the gap and above the vibrations, and the polarisability is by Clausius and Mossotti's relation. A single permittivity is a mean over directions, and the single index and the reflectance follow from the mean electronic permittivity. The principal indices are listed lowest first, and the birefringence is their spread.", "Tensors have x along a and y in the plane of a and b, and a Born tensor is that of the atom at its site's listed position, with a row for each direction of the field.", "The listed frequencies are harmonic, at Γ and transverse, with each degenerate set given once. Stability away from Γ wasn't calculated.", "The static permittivity is for a cell that keeps its shape, so it leaves out any part from a piezoelectric strain.", "The remaining notes are on the crystal's structure and ground state.", "r²SCAN+rVV10 puts Cu's and Ag's filled d levels too high, so such a compound's gap is typically 0.6 to 1.1 eV too narrow, and can close."], "caution": "Some of these results are doubtful; see the notes after them.", "values": {"static_permittivity": 9.55, "electronic_permittivity": 8.98, "ionic_permittivity": 0.57, "refractive_index": 3.0, "principal_refractive_indices": [2.63, 3.164, 3.164], "birefringence": 0.534, "reflectance_below_the_gap": 0.25, "electronic_polarisability_Å3_per_formula_unit": 23.5, "static_permittivity_tensor": [[10.7, 0, 0], [0, 10.7, 0], [0, 0, 7.19]], "electronic_permittivity_tensor": [[10.0, 0, 0], [0, 10.0, 0], [0, 0, 6.91]], "born_charges_e": [{"site": "Cu", "mean": 0.03, "tensor": [[0.33, 0, 0], [0, -0.5, 0], [0, 0, 0.27]]}, {"site": "Cr", "mean": 1.86, "tensor": [[2.05, 0, 0], [0, 2.05, 0], [0, 0, 1.47]]}, {"site": "S", "mean": -0.48, "tensor": [[-0.47, -0.71, -1.11], [-0.71, -0.47, -1.11], [-0.49, -0.49, -0.5]]}], "infrared_active_frequencies_cm-1": [103, 162, 213, 243, 248, 319, 477, 478], "permittivity_that_each_adds": [0.03, 0.02, 0.0, 0.01, 0.07, 0.07, 0.3, 0.07], "other_optical_frequencies_cm-1": [99, 246, 298, 331, 427], "highest_polar_longitudinal_frequency_cm-1": 487}, "structure": {"cell": {"a": 5.217, "c": 9.947}, "sites": [["Cu", "4c", 0, 0.5, 0], ["Cr", "2a", 0, 0, 0], ["S", "8i", 0.2299, 0.2299, 0.1286]], "relaxed_in": "r²SCAN+rVV10", "starting_structure": "a guess, made by putting other elements into another crystal's structure, and relaxing or resizing it with learned potentials"}, "ground_state": {"method": "r²SCAN+rVV10", "program": "dft", "energy_above_hull_meV_per_atom": 146, "magnetic_order": "none"}, "notes_on_the_results": {"notes": ["The least direct gap is only 0.73 eV in r²SCAN+rVV10, whose gaps are usually too narrow, so the electronic permittivity and the figures that grow with it may be too large. In our tests r²SCAN's ε∞ was 7% above measurement in GaAs, but 29% in Cu₂O, whose band edge has d states.", "Of the 0.57 that the ions add to the mean permittivity, 0.30 comes from the vibration at 477 cm⁻¹ (kinetic energy 53% Cr and 44% S), 0.07 from that at 319 cm⁻¹ (82% S and 11% Cu) and 0.07 from that at 248 cm⁻¹ (54% S, 27% Cu and 18% Cr). The polar vibrations' mean frequency, weighted by what each adds and taken over inverse squares, is 273 cm⁻¹.", "The lowest optical vibration's kinetic energy is 80% Cu and 20% S, and the highest one's 54% S and 44% Cr."]}, "run_times": {"this_property": ["r²SCAN+rVV10 finite-difference Γ-point phonons with their ground state (7 atoms, 288 k-points): 43 s on 16 vCPUs (Intel Xeon).", "r²SCAN DFPT permittivity and Born charges with their ground state (7 atoms, 288 k-points, further k-points of its own for the field's response): 15 s on 16 vCPUs (AMD EPYC).", "Together these used 15 vCPU-minutes."]}}